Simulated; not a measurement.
{"formula": "PbCr5Se8", "space_group": "C2/m", "property": "Bader charges", "method": {"name": "r²SCAN, with Bader's analysis of the density", "program": "our DFT code", "known_error": "In our tests on over 100 crystals, our DFT code's and VASP's mean charges of an element differed by 0.01 e in the median, and by about 0.3 e at most, in perchlorates, where our DFT code's match a calculation with all the electrons."}, "notes": ["Sites are numbered by element in the order of the structure's list, and are given only where an element's atoms differ by 0.05 e or more.", "A Bader charge is not an oxidation state: in a salt it's usually smaller, and in an alloy it also counts how the atoms share the space.", "Our own script averages the atoms' charges, and gives any maximum of the density on a bond between two like atoms of a non-metal or metalloid to those atoms.", "Electrons between the atoms, as in an electride, count as an atom's unless the density has a maximum there.", "The values leave out spin–orbit coupling.", "The remaining notes are on the crystal's structure and ground state.", "Without a U, r²SCAN can turn an insulating sulfide or selenide with moments into a metal, as r²SCAN did GaV₄S₈ in our tests, though most such metals had no gap in HSE06 either.", "r²SCAN can give a metal moments that are too large, or that the real one lacks, and can choose the wrong order.", "r²SCAN's large moments on Cr made several metals' volumes over 5% too large in our tests."], "caution": "The crystal's structure or ground state is in some doubt; see the notes after the results.", "structure": {"cell": {"a": 18.849, "b": 3.647, "c": 9.217, "beta": 104.8}, "sites": [["Pb", "2a", 0, 0, 0], ["Cr", "2c", 0, 0, 0.5], ["Cr", "4i", 0.2956, 0, 0.167], ["Cr", "4i", 0.3411, 0, 0.5205], ["Se", "4i", 0.086, 0, 0.3303], ["Se", "4i", 0.1696, 0, 0.9874], ["Se", "4i", 0.2387, 0, 0.6569], ["Se", "4i", 0.4244, 0, 0.3461]], "relaxed_in": "r²SCAN", "starting_structure": "a calculated one from the Alexandria database"}, "values": {"mean_charges_e": {"Pb": 0.69, "Cr": 1.25, "Se": -0.86}, "charges_of_unlike_sites_e": {"Se1": -0.83, "Se2": -0.81, "Se3": -0.96, "Se4": -0.87}, "mean_basin_volumes_Å3": {"Pb": 33.7, "Cr": 10.7, "Se": 27.4}}, "ground_state": {"method": "r²SCAN", "program": "our DFT code", "energy_above_hull_meV_per_atom": 9, "magnetic_order": "ferromagnetic"}, "notes_on_the_results": {"notes": ["The remaining notes are on the crystal's structure and ground state.", "The crystal's relaxation moved far from the starting structure.", "The crystal's relaxation began in space group Cm with 14 atoms in the primitive cell, and ended within 0.03 Å of the higher symmetry of space group C2/m."]}, "run_times": {"this_property": ["Our DFT code, r²SCAN single point with Bader charges (14 atoms, 432 k-points, spin-polarised): 5.2 min on 16 vCPUs (Intel Xeon)."]}}